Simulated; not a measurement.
{"formula": "Er3B5O12", "space_group": "Pmna", "property": "electric field gradients and quadrupole couplings", "method": {"name": "r²SCAN", "program": "our DFT code", "known_error": "In our tests on 74 crystals, 83 quadrupole couplings of various elements lay typically 10% from the measured ones, and within 25% four times in five, though small ones can be far off."}, "notes": ["The gradients are for atoms at rest. Vzz is the tensor's principal value of largest size. A coupling is the size of eQVzz/h, for the isotope's tabulated quadrupole moment Q (Stone, IAEA, INDC(NDS)-0833, 2021). A site's number counts its element's sites in the structure's order.", "Any hyperfine field from the 4f moments of Er is left out.", "The remaining notes are on the crystal's structure and ground state.", "The measured crystal that matches it was made under high pressure, and may be only metastable at normal pressure.", "Er is calculated as trivalent, with its 4f electrons held in the core, so their moment and levels are left out. Its PAW file is pslibrary's, regenerated with an added f projector that was set by agreement with VASP.", "The gap in r²SCAN is usually too narrow, but the 4f levels that are left out, above all Pr's and Tb's, can really lie inside a wide gap, and make the real one narrower still."], "caution": "Some of these results are doubtful; see the notes after them.", "structure": {"cell": {"a": 12.783, "b": 4.592, "c": 12.456}, "sites": [["Er", "4e", 0.1324, 0, 0], ["Er", "8i", 0.1354, -0.0008, 0.3067], ["B", "4f", 0.3384, 0.5, 0], ["B", "4h", 0, 0.4565, 0.6256], ["B", "4h", 0, 0.4619, 0.8498], ["B", "8i", 0.2019, 0.469, 0.1511], ["O", "4g", 0.25, 0.3428, 0.25], ["O", "4h", 0, 0.242, 0.929], ["O", "4h", 0, 0.2417, 0.3611], ["O", "4h", 0, 0.3047, 0.7379], ["O", "8i", 0.0958, 0.335, 0.5738], ["O", "8i", 0.095, 0.3412, 0.1456], ["O", "8i", 0.2042, 0.2217, 0.8484], ["O", "8i", 0.2332, 0.3105, 0.4353]], "relaxed_in": "r²SCAN", "starting_structure": "a measured one from the Crystallography Open Database"}, "values": {"sites": {"Er1": {"Vzz_1e21_V_per_m2": null}, "Er2": {"Vzz_1e21_V_per_m2": null}, "B1": {"Vzz_1e21_V_per_m2": 0.43, "asymmetry": 0.03, "Vzz_axis": "at 70° to its shortest bond (to O)", "isotope": "11B", "quadrupole_coupling_size_MHz": 0.423, "highest_NQR_line_MHz": 0.212}, "B2": {"Vzz_1e21_V_per_m2": -0.8, "asymmetry": 0.62, "Vzz_axis": "towards a neighbouring O", "isotope": "11B", "quadrupole_coupling_size_MHz": 0.789, "highest_NQR_line_MHz": 0.419}, "B3": {"Vzz_1e21_V_per_m2": -0.96, "asymmetry": 0.58, "Vzz_axis": "towards a neighbouring O", "isotope": "11B", "quadrupole_coupling_size_MHz": 0.94, "highest_NQR_line_MHz": 0.496}, "B4": {"Vzz_1e21_V_per_m2": -0.65, "asymmetry": 0.85, "Vzz_axis": "towards a neighbouring O", "isotope": "11B", "quadrupole_coupling_size_MHz": 0.637, "highest_NQR_line_MHz": 0.355}, "O1": {"Vzz_1e21_V_per_m2": 7.76, "asymmetry": 0.72, "isotope": "17O", "quadrupole_coupling_size_MHz": 4.81, "highest_NQR_line_MHz": 1.33}, "O2": {"Vzz_1e21_V_per_m2": 7.62, "asymmetry": 0.23, "isotope": "17O", "quadrupole_coupling_size_MHz": 4.72, "highest_NQR_line_MHz": 1.4}, "O3": {"Vzz_1e21_V_per_m2": 6.79, "asymmetry": 0.39, "isotope": "17O", "quadrupole_coupling_size_MHz": 4.2, "highest_NQR_line_MHz": 1.23}, "O4": {"Vzz_1e21_V_per_m2": 7.96, "asymmetry": 0.5, "isotope": "17O", "quadrupole_coupling_size_MHz": 4.93, "highest_NQR_line_MHz": 1.41}, "O5": {"Vzz_1e21_V_per_m2": 9.69, "asymmetry": 0.76, "isotope": "17O", "quadrupole_coupling_size_MHz": 6.0, "highest_NQR_line_MHz": 1.65}, "O6": {"Vzz_1e21_V_per_m2": 8.3, "asymmetry": 0.7, "isotope": "17O", "quadrupole_coupling_size_MHz": 5.14, "highest_NQR_line_MHz": 1.43}, "O7": {"Vzz_1e21_V_per_m2": 7.19, "asymmetry": 0.14, "isotope": "17O", "quadrupole_coupling_size_MHz": 4.45, "highest_NQR_line_MHz": 1.33}, "O8": {"Vzz_1e21_V_per_m2": 7.66, "asymmetry": 0.92, "isotope": "17O", "quadrupole_coupling_size_MHz": 4.74, "highest_NQR_line_MHz": 1.27}}}, "ground_state": {"method": "r²SCAN", "program": "our DFT code", "energy_above_hull_meV_per_atom": 10, "magnetic_order_without_4f_moments": "none"}, "notes_on_the_results": {"notes": ["In 10²¹ V/m², Vzz comes out as +19.0 (asymmetry 0.01) at Er1 and +19.0 (asymmetry 0.96) at Er2. That isn't given as a value, since the 4f electrons are frozen as a round shell, which leaves out their own gradient.", "By Löwdin's projections, B2's p orbital along the axis of Vzz holds 0.62 electrons, and the two across it 0.58 each on average; B3's p orbital along the axis of Vzz holds 0.61 electrons, and the two across it 0.57 each on average; B4's p orbital along the axis of Vzz holds 0.62 electrons, and the two across it 0.59 each on average. These counts move charge from anions to cations, so they compare only between sites with like neighbours, and to about 0.03 electron. In our tests an imbalance of under 0.2 electron followed the gradient poorly.", "Where the asymmetry is near 1, Vzz's sign and axis say little."]}, "run_times": {"this_property": ["Our DFT code, r²SCAN single point with electric field gradients (80 atoms, 72 k-points): 29 s on 16 vCPUs (AMD EPYC).", "Our DFT code, r²SCAN single point (80 atoms, 72 k-points): 80 s on 16 vCPUs (Intel Xeon).", "Together these used 29 vCPU-minutes."]}}